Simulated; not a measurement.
{"formula": "Cu3Sn", "space_group": "Cmcm", "property": "relaxed structure and ground state", "method": {"name": "LAK", "program": "VASP 6.6.1", "in_general": "The crystal is relaxed with density functional theory in VASP, a plane-wave PAW code, using LAK, a meta-GGA functional, with spin. DFT starts from a learned potential's guess (PET-MAD or PET-OMat) where that lies near the starting structure, and from the starting structure too where the guess goes far. A few collinear magnetic orders are tried wherever a moment survives, and the relaxation keeps the starting symmetry unless such an order lowers it. All this is at 0 K, for perfectly ordered crystals, without zero-point energy, spin–orbit coupling, a Hubbard U or long-range dispersion forces. VASP gives the energies, forces and stresses, and our own optimiser moves the atoms and the cell, with the stress corrected for the finite cutoff."}, "structure": {"cell": {"a": 5.607, "b": 48.832, "c": 4.379}, "sites": [["Cu", "4c", 0, 0.0299, 0.25], ["Cu", "4c", 0, 0.1297, 0.25], ["Cu", "4c", 0, 0.2298, 0.25], ["Cu", "4c", 0, 0.3298, 0.25], ["Cu", "4c", 0, 0.431, 0.25], ["Cu", "8g", 0.2373, 0.9841, 0.25], ["Cu", "8g", 0.2457, 0.5843, 0.25], ["Cu", "8g", 0.2473, 0.6842, 0.25], ["Cu", "8g", 0.2475, 0.7842, 0.25], ["Cu", "8g", 0.249, 0.8842, 0.25], ["Sn", "4c", 0, 0.534, 0.25], ["Sn", "4c", 0, 0.6341, 0.25], ["Sn", "4c", 0, 0.7341, 0.25], ["Sn", "4c", 0, 0.834, 0.25], ["Sn", "4c", 0, 0.9333, 0.25]], "relaxed_in": "LAK", "starting_structure": "a measured one from the Crystallography Open Database", "before_relaxation": {"space_group": "Cmcm", "cell": {"a": 5.52, "b": 47.79, "c": 4.333}, "sites": [["Cu", "4c", 0, 0.0309, 0.25], ["Cu", "4c", 0, 0.1304, 0.25], ["Cu", "4c", 0, 0.2308, 0.25], ["Cu", "4c", 0, 0.3308, 0.25], ["Cu", "4c", 0, 0.4314, 0.25], ["Cu", "8g", 0.2385, 0.984, 0.25], ["Cu", "8g", 0.2466, 0.5841, 0.25], ["Cu", "8g", 0.2474, 0.6843, 0.25], ["Cu", "8g", 0.248, 0.784, 0.25], ["Cu", "8g", 0.2489, 0.8838, 0.25], ["Sn", "4c", 0, 0.5338, 0.25], ["Sn", "4c", 0, 0.6338, 0.25], ["Sn", "4c", 0, 0.7339, 0.25], ["Sn", "4c", 0, 0.8337, 0.25], ["Sn", "4c", 0, 0.9332, 0.25]]}}, "values": {"volume_Å3_per_atom": 14.99, "density_g_per_cm3": 8.57, "formation_energy_eV_per_atom": 0.077, "band_gap_eV": 0.0, "magnetic_order": "none"}, "measured": ["Measured at 293 K: a = 5.520 Å, b = 47.790 Å and c = 4.333 Å (Müller and Lidin, Acta Crystallographica B, 2014; COD 2310774). The relaxed volume is 4.9% larger. In the measured cell, the relaxed fractional coordinates put every atom within 0.05 Å of its measured place."], "notes_on_the_results": {"notes": ["Relaxed Cu₃Sn: space group Cmcm, 40 atoms in the primitive cell, 14.99 Å³ per atom, 8.57 g/cm³", "Neighbours: Cu1, Cu3 and Cu4 have 8 Cu (6 at 2.60 to 2.68 and 2 at 3.00 to 3.01 Å) and 4 Sn at 2.81 to 2.83 Å [anticuboctahedron]. Cu2 has 8 Cu (2 at 2.64, 4 at 2.68 and 2 at 3.01 Å) and 4 Sn (2 at 2.81 and 2 at 2.82 Å) [anticuboctahedron]. Cu5, Cu7, Cu8, Cu9 and Cu10 have 8 Cu at 2.64 to 3.01 Å and 4 Sn at 2.75 to 2.82 Å [anticuboctahedron]. Cu6 has 8 Cu at 2.60 to 2.98 Å and 4 Sn (2 at 2.78, 1 at 2.82 and 1 at 2.85 Å) [anticuboctahedron]. Sn1, Sn2, Sn3, Sn4 and Sn5 have 12 Cu at 2.75 to 2.85 Å [anticuboctahedron]. The shortest Sn–Sn distance is 3.88 Å.", "Formation energy: 0.077 eV per atom, from fcc Cu (space group Fm-3m) and grey Sn (space group Fd-3m).", "Magnetism: no moments. No lower state came from starting with parallel spins.", "Band gap (LAK): none, so it is a metal. The density of states at the Fermi level, averaged over about 0.1 eV, is 0.27 per eV per atom."]}, "run_times": {"this_calculation": ["The learned potential PET-MAD, first guess at the structure, which DFT may not use (40 atoms): 15 s on 4 vCPUs (Intel Xeon).", "VASP, LAK single point, 4 runs (40 atoms): from 15 min (25 k-points, spin-polarised, light settings) to 80 min (84 k-points) on 16 vCPUs, summing to 2.6 h.", "The learned potential PET-OMat, finite-difference Hessian to precondition DFT's relaxation, 2 runs (40 atoms): 12 to 15 s each on 4 vCPUs (AMD EPYC).", "VASP, LAK relaxation, 2 runs (40 atoms): 3.6 h (49 k-points, 15 steps) and 6.7 h (84 k-points, 19 steps) on 32 vCPUs (AMD EPYC).", "VASP, LAK single point with band energies (40 atoms, 70 k-points, bands at 56 k-points): 63 min on 32 vCPUs (Intel Xeon).", "Together these used 405 vCPU-hours."]}}